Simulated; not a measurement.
{"title": "Selective deposition: binding and first reactions of Hf(MeCp)₂Me₂ [dimethylbis(methylcyclopentadienyl)hafnium] on TiN(111), with a full layer of O in the places of the next N, and H on one O in three", "notation": "A star marks what is bound to the surface. MeCp is methylcyclopentadienyl and Me is methyl.", "series": [{"series": "Selective deposition: Hf(MeCp)₂Me₂ [dimethylbis(methylcyclopentadienyl)hafnium] on each surface", "what_changes": "the surface"}, {"series": "Selective deposition: each precursor on TiN(111), with a full layer of O in the places of the next N, and H on one O in three", "what_changes": "the precursor"}], "method": {"slab": "The slab was cut from the bulk crystal, with 7 atomic layers, of which 4 are Ti. The lowest 3 are held at the bulk's places. A held layer of O covers its back. Its pattern was then repeated in a wider cell. For this record DFT relaxed all but the 84 held atoms of the slab's 196 (Ti₈₄N₆₃H₇O₄₂), in a periodic cell of 13.69 by 13.69 Å at 120° (1.62 nm²) that is 32.5 Å high.", "dft": "Plane-wave PAW DFT, with a cutoff of 540 eV (around which the plane waves fade out), a 3×3 mesh of k-points shifted from Γ by 0.5 and 0.5 of a step, Gaussian smearing of 0.2 eV and a dipole correction. Each gas is one molecule in a box, at the same cutoff. Structures were converged on r²SCAN+rVV10's own forces, to 0.03 eV/Å unless a doubt says otherwise, by our optimiser, in which a learned potential only chooses the next point. Each energy is then a single point with a search for lower electronic states, magnetic ones included. The values in optB88-vdW, rev-vdW-DF2 and RPBE are such single points on r²SCAN+rVV10's structures, and not those methods' own minima or saddles. RPBE has no dispersion term, so can put a state that dispersion binds, as it does a large adsorbed molecule, far too high. The values on a finer k-mesh are single points on the same structures.", "search_for_poses": "Poses of the whole molecule were proposed by the learned potential PET-MAD-S 1.6.0 and another learned potential, from 240 starts and by brief heating. DFT relaxed 6 of the lowest. The bound state is the lowest that stayed whole, of those and of the reactions' own starts, and a lower one may exist.", "search_for_reactions": "The sorts of reaction were chosen by rule, from the molecule's groups and the face's sites. Each was searched with the potential PET-MAD (PET-MAD-S 1.6, learned from r²SCAN without spin), with D3(BJ) added, from many docked starts at a few sites of each kind and from the lowest poses, by climbing from half-made bonds and by driving them. DFT followed the likeliest paths of the likeliest sorts, going by their tops and by how firmly their products are held. A product is its own path's, where one was joined, and a lower one may lie at another site. A saddle has a negative curvature in DFT, and was followed down on both sides unless its outcome says otherwise. No barrier was searched for between the gas, the bound state and a path's own start. A lower path, or another reaction altogether, may exist.", "warnings": "The optimiser's points go through the program's interface for dynamics, which can warn of a trajectory's energy whenever the search jumps to an unrelated structure. A real change of electronic state at a given structure shows against its single point, and is then listed as a doubt.", "states": "All of these are r²SCAN+rVV10's, unless a key names another method. An atom's number is its place in the cell, and a bonded neighbour is any atom within about 1.3 times the sum of the covalent radii, which at a saddle can be a mere contact. An imaginary wavenumber is from DFT's curvature along a direction that the optimiser's model gave, so its size is a lower limit. Where a molecule has no bound empty level, its LUMO is a state of its box. The dipole is the whole cell's, and is positive where its positive end is on top. Lists of vibrations hold the other atoms still, and so can give a smaller imaginary one. Positions are those of the molecule and the atoms that hold it, with the vacuum along +z."}, "known_errors": ["This method's transition states missed our check against measurements: r²SCAN+rVV10 put 18 of 19, mostly of small molecules on silicon and metals, lower against the gas than experiments do, and was off by 0.38 eV on average (76% of their mean size, or 3.7 decades in a rate at 250 °C), and rev-vdW-DF2 by 0.30 eV (59%). A second check judged r²SCAN+rVV10's mean errors by pass marks that we fixed beforehand. Its measurements are mostly of small molecules, and its desorptions mostly of weakly bound ones, near 200 K. The 55 free-energy barriers to desorption from metals were 22% off, mostly too high, which passes, but is no better than guessing one value for all (rev-vdW-DF2 was 30% off, mostly too low, and misses). Without Au and Ag r²SCAN+rVV10's error is 32%, which would miss. The 31 on bare oxides and graphite were 18% off, which passes (rev-vdW-DF2 was 29% off, and misses). The 20 prefactors of desorption were 1.5 decades off, mostly too high, which only just passes, but is no better than guessing one value for all. The 16 free-energy barriers to a first reaction on metals were 26% off, mostly too low, which misses (rev-vdW-DF2 was 26% off, mostly too low, and misses). The 14 free-energy barriers to a layer's decomposition on metals were 51% off, mostly too high, which misses, and is no better than guessing one value for all (rev-vdW-DF2 was 50% off, and misses). The worst was four times too high, in a perfect layer that left its fragments no free site, and 3 more layers gave no value. The 10 chances that a precursor reacts at a collision were 4.2 decades off, too high in 8, which misses, and is no better than guessing one value for all (rev-vdW-DF2 was 4.0 decades off, too high in 8, and misses). About half of those references are our estimates from the dose that saturates a face, whereas the calculation is for its best site. The 12 chances that H₂ or CH₄ reacts at a collision with a metal were 1.6 decades off, too high in 12, which passes (rev-vdW-DF2 was 1.0 decades off, too high in 10, and passes). The 43 full layers' densities were 27% off, which misses. On metals the outcome was right for 42 of 43 molecules that react on heating, and 18 of 27 that leave whole, which misses. Another 5 of its slowest cases hadn't ended. No rate was checked for a precursor of Mo, Ru or Hf, on a native oxide, or for any precursor on a layer.", "In r²SCAN+rVV10, 39 bound states moved by 0.02 eV on average (1% of the binding), and by 0.2 eV at most. The tops of 34 fastest reactions moved by 0.11 eV (11% of the barrier): four were lower by 0.1 to 0.5 eV, and three were higher, the worst by 0.8 and 1.2 eV. Once a slower reaction's top fell by 0.5 eV, which made it the fastest. Both searches share their potentials and their rules for sites, so they can miss the same path.", "Outside the rates, energies are electronic ones, extrapolated to no smearing, with no zero-point, thermal or entropy terms and no spin–orbit coupling. They hold for this slab and coverage, and the slab's size wasn't varied for this case.", "The face is one ideal slab, without steps, defects or impurities other than any that its description names, and it carries one such molecule in each cell.", "These are calculated steps on ideal slabs, and no forecast of whether or where a film grows, even where the methods agree. A rule that we built on such steps called 22 of 50 published cases of selective deposition rightly (44%), where always saying “no selectivity” gets 25.", "Our oxidised TiN ends in a closed, ordered layer, in which each O is bonded to three Ti, with no terminal OH or open Ti. In r²SCAN+rVV10 at 250 °C, eight inhibitors reacted 3 to 26 decades more slowly on it than on our amorphous TiO₂, so a real, disordered oxide on TiN may be far more reactive."], "doubts": ["The full, ordered layer is an idealised ending."], "binding": {"value": {"quantity": "adsorption energy, which is negative where it binds. With its sign turned it's the barrier to desorption, if none lies in the way of adsorption", "eV": {"r²SCAN+rVV10": -1.09, "optB88-vdW": -1.16, "rev-vdW-DF2": -0.92, "RPBE": 0.23}, "agreement": "The slab's 3 methods with dispersion agree on the sign, and span 0.24 eV, or 22% of r²SCAN+rVV10's value. RPBE, without dispersion, has the opposite sign to r²SCAN+rVV10."}, "relaxed_poses_above_the_lowest_in_r²SCAN+rVV10_eV": "0.00, 0.08, 0.09, 0.09, 0.10, 0.11. These are the relaxations' own energies, before any search for a lower magnetic state.", "shortest_distances_Å": {"its C to the face's H": 2.14}, "states": {"the surface alone": {"bonded_neighbours_Å": {"H157": "O150 0.96", "H159": "O152 0.96"}, "bader_charges_e": {"H157": 0.61, "H159": 0.61}, "work_function_eV": 3.53, "dipole_e_Å": 2.15}, "the free molecule": {"bonded_neighbours_Å": {"Hf197": "12 C at 2.24 to 2.56", "C224": "H226 1.09, H227 1.10, H225 1.10, Hf197 2.24", "C228": "H230 1.09, H229 1.10, H231 1.10, Hf197 2.24"}, "bader_charges_e": {"Hf197": 2.17, "C224": -0.46, "C228": -0.46}, "homo_lumo_gap_eV": {"r²SCAN+rVV10": 4.4}}, "the bound molecule": {"bonded_neighbours_Å": {"H157": "O150 0.97", "H159": "O152 0.97", "Hf197": "12 C at 2.25 to 2.57", "C224": "H226 1.09, H225 1.10, H227 1.10, Hf197 2.25", "C228": "H230 1.09, H229 1.10, H231 1.10, Hf197 2.25"}, "bader_charges_e": {"H157": 0.62, "H159": 0.62, "Hf197": 2.17, "C224": -0.49, "C228": -0.49, "sum over the atoms from the gas": 0.09}, "work_function_eV": 2.99, "dipole_e_Å": 2.63}}, "vibrations": {"method": "r²SCAN+rVV10, harmonic, with imaginary wavenumbers written as negative", "moving_atoms": "C14H20Hf", "zero_point_energy_less_the_reactants_eV": 0.04, "wavenumbers_per_cm": [3237, 3233, 3225, 3223, 3215, 3214, 3211, 3207, 3097, 3096, 3082, 3081, 3075, 3072, 3059, 3058, 2985, 2984, 2980, 2978, 1526, 1525, 1506, 1503, 1479, 1477, 1451, 1439, 1437, 1437, 1433, 1426, 1422, 1420, 1412, 1408, 1383, 1378, 1272, 1270, 1260, 1258, 1143, 1134, 1090, 1085, 1073, 1071, 1068, 1066, 1055, 1052, 1003, 1003, 951, 949, 908, 897, 877, 874, 873, 869, 822, 816, 808, 802, 746, 735, 652, 650, 641, 637, 627, 619, 575, 533, 489, 469, 364, 353, 342, 341, 304, 292, 291, 288, 252, 245, 185, 183, 172, 166, 140, 136, 132, 107, 101, 63, 59, 50, 32, 27, 23, 19, 15]}, "positions_Å": "O150 25.42 21.46 15.36; O152 24.44 16.37 15.36; H157 25.40 21.39 16.33; H159 24.46 16.44 16.33; Hf197 24.94 18.92 19.82; C198 26.86 17.40 20.44; C199 27.44 18.38 19.58; C200 28.09 18.14 18.27; C201 27.32 19.63 20.24; C202 26.69 19.42 21.49; C203 26.41 18.04 21.61; H204 26.79 16.35 20.21; H205 29.18 18.11 18.40; H206 27.86 18.93 17.55; H207 27.78 17.19 17.83; H208 27.65 20.57 19.84; H209 26.47 20.19 22.22; H210 25.94 17.56 22.45; C211 23.01 20.43 20.43; C212 22.44 19.45 19.59; C213 21.78 19.69 18.27; C214 22.55 18.21 20.25; C215 23.19 18.42 21.50; C216 23.47 19.80 21.61; H217 23.09 21.48 20.20; H218 20.69 19.73 18.41; H219 22.00 18.88 17.57; H220 22.10 20.63 17.82; H221 22.22 17.26 19.86; H222 23.41 17.66 22.23; H223 23.94 20.29 22.45; C224 24.65 17.30 18.28; H225 23.78 17.58 17.69; H226 24.52 16.28 18.66; H227 25.54 17.32 17.65; C228 25.21 20.53 18.28; H229 24.32 20.51 17.65; H230 25.36 21.55 18.66; H231 26.09 20.25 17.69"}, "notes_on_the_binding": ["r²SCAN+rVV10 on a finer k-mesh gave no energy for the bound molecule. Its calculation crashed, or ran out of time or memory."], "reactions": [{"sort": "exchange of its Me with the face's O–H", "equation": "O–H* + Hf(MeCp)₂Me₂ → O–Hf(MeCp)₂Me* + CH₄", "outcome": "DFT joined no sound path from the reactants to the product. A further search near the proposed top found a saddle.", "doubts": ["Some of these results are doubtful; see the notes after them."], "values": [{"quantity": "barrier, from the bound molecule to the highest saddle", "eV": {"r²SCAN+rVV10": 0.73, "optB88-vdW": 0.72, "rev-vdW-DF2": 0.69, "RPBE": 0.87}, "agreement": "The slab's 3 methods with dispersion span 0.04 eV, or 5% of r²SCAN+rVV10's value."}, {"quantity": "energy of the highest saddle, from the reactants apart", "eV": {"r²SCAN+rVV10": -0.36, "optB88-vdW": -0.45, "rev-vdW-DF2": -0.23, "RPBE": 1.09, "r²SCAN+rVV10 on a finer k-mesh": -0.36}, "agreement": "The slab's 3 methods with dispersion agree on the sign, and span 0.22 eV, or 61% of r²SCAN+rVV10's value. RPBE, without dispersion, has the opposite sign to r²SCAN+rVV10."}, {"quantity": "reaction energy with the by-product in the gas, from the reactants apart", "eV": {"r²SCAN+rVV10": -1.9, "optB88-vdW": -2.04, "rev-vdW-DF2": -1.73, "RPBE": -0.17, "r²SCAN+rVV10 on a finer k-mesh": -1.9}, "agreement": "The slab's 3 methods with dispersion agree on the sign, and span 0.31 eV, or 16% of r²SCAN+rVV10's value. RPBE, without dispersion, has the same sign as r²SCAN+rVV10."}], "states": [{"state": "the saddle", "lengths_Å": {"H157–C228": 1.29, "Hf197–O174": 4.66, "O150–H157": 1.31, "Hf197–C228": 2.36}, "imaginary_wavenumber_per_cm": 1025, "bonded_neighbours_Å": {"O150": "Ti138 2.03, Ti128 2.04, Ti144 2.05", "H157": "C228 1.29", "O174": "Ti147 1.98, Ti137 1.98, Ti128 1.99", "Hf197": "12 C at 2.24 to 2.56", "C228": "H229 1.09, H231 1.09, H230 1.09, H157 1.29, Hf197 2.36"}, "bader_charges_e": {"O150": -1.27, "H157": 0.44, "O174": -1.25, "Hf197": 2.16, "C228": -0.54}, "work_function_eV": 2.15, "dipole_e_Å": 3.39}, {"state": "the surface after the step", "is": "a minimum", "lengths_Å": {"Hf197–O148": 2.18}, "bonded_neighbours_Å": {"O148": "Ti140 2.16, Ti132 2.16, Ti142 2.19, Hf197 2.18", "Hf197": "O148 2.18, 11 C at 2.24 to 2.63"}, "bader_charges_e": {"O148": -1.37, "Hf197": 2.25}, "work_function_eV": 3.32, "dipole_e_Å": 2.34}], "vibrations_at_its_top": {"method": "r²SCAN+rVV10, harmonic, with imaginary wavenumbers written as negative", "moving_atoms": "C14H22HfO", "zero_point_energy_less_the_reactants_eV": -0.07, "wavenumbers_per_cm": [3708, 3242, 3236, 3230, 3226, 3219, 3214, 3207, 3205, 3191, 3180, 3094, 3092, 3076, 3061, 3059, 3058, 3000, 2987, 2986, 2975, 1525, 1524, 1509, 1507, 1478, 1477, 1447, 1438, 1437, 1436, 1431, 1428, 1413, 1408, 1381, 1380, 1375, 1359, 1352, 1331, 1272, 1270, 1259, 1257, 1171, 1092, 1086, 1075, 1070, 1068, 1066, 1055, 1050, 1011, 1005, 980, 950, 948, 917, 904, 885, 881, 874, 868, 833, 827, 816, 806, 731, 727, 698, 654, 651, 639, 635, 631, 625, 616, 568, 562, 547, 473, 417, 393, 385, 366, 354, 349, 344, 303, 301, 294, 291, 259, 245, 216, 199, 188, 182, 158, 151, 142, 132, 129, 71, 65, 60, 39, 27, 25, 23, 21, -1029]}, "positions_Å": {"the saddle": "Ti128 6.22 8.45 14.26; Ti137 4.25 6.29 14.25; Ti138 5.22 11.32 14.29; Ti144 3.23 9.03 14.26; Ti147 7.09 5.63 14.25; O148 0.98 12.99 15.38; O150 4.89 9.60 15.30; H155 0.97 13.00 16.34; H157 4.81 9.29 16.57; O174 5.86 6.78 15.29; Hf197 4.47 7.44 19.68; C198 6.42 6.03 20.36; C199 6.98 6.98 19.46; C200 7.65 6.68 18.16; C201 6.83 8.25 20.05; C202 6.20 8.10 21.31; C203 5.95 6.71 21.50; H204 6.37 4.96 20.18; H205 8.69 6.40 18.36; H206 7.67 7.56 17.50; H207 7.17 5.86 17.63; H208 7.15 9.18 19.61; H209 5.98 8.89 22.01; H210 5.50 6.26 22.37; C211 2.58 9.04 20.18; C212 1.98 7.97 19.47; C213 1.27 8.07 18.16; C214 2.11 6.81 20.26; C215 2.79 7.15 21.46; C216 3.07 8.54 21.41; H217 2.65 10.06 19.84; H218 0.19 8.13 18.34; H219 1.46 7.19 17.54; H220 1.56 8.96 17.59; H221 1.75 5.83 19.98; H222 3.01 6.48 22.27; H223 3.56 9.11 22.18; C224 4.13 5.60 18.46; H225 3.26 5.78 17.81; H226 3.95 4.67 19.01; H227 5.01 5.45 17.82; C228 4.70 8.75 17.74; H229 3.69 8.42 17.52; H230 4.86 9.63 18.37; H231 5.53 8.08 17.54", "the surface after the step": "Ti128 6.25 8.42 14.24; Ti137 4.25 6.29 14.25; Ti138 5.23 11.37 14.24; Ti144 3.18 9.01 14.24; Ti147 7.10 5.61 14.25; O150 4.89 9.60 15.38; H157 4.94 9.58 16.35; O174 5.87 6.77 15.27; Hf197 1.07 13.08 17.78; C198 -0.44 13.42 19.83; C199 -0.68 14.57 19.06; C200 -0.55 15.99 19.49; C201 -1.23 14.13 17.83; C202 -1.38 12.73 17.87; C203 -0.88 12.28 19.11; H204 -0.01 13.42 20.83; H205 -0.35 16.65 18.65; H206 0.24 16.12 20.23; H207 -1.49 16.31 19.95; H208 -1.48 14.78 17.01; H209 -1.74 12.09 17.08; H210 -0.85 11.26 19.45; C211 1.93 11.64 19.72; C212 1.93 10.83 18.56; C213 1.11 9.60 18.31; C214 2.92 11.36 17.69; C215 3.49 12.50 18.29; C216 2.86 12.69 19.54; H217 1.30 11.49 20.58; H218 0.28 9.79 17.62; H219 0.69 9.22 19.24; H220 1.73 8.82 17.87; H221 3.18 10.95 16.74; H222 4.25 13.13 17.84; H223 3.06 13.49 20.24; C224 1.97 15.12 17.99; H225 2.98 15.13 17.57; H226 2.04 15.47 19.03; H227 1.36 15.83 17.43"}, "notes_on_the_results": {"doubts": ["Its saddle is that of one stage of the reaction, and wasn't joined to the reactants and the product, so a higher one may lie on the way."]}}, {"sort": "exchange of its MeCp with the face's O–H", "equation": "O–H* + Hf(MeCp)₂Me₂ → O–Hf(MeCp)Me₂* + MeCpH", "outcome": "DFT joined no sound path from the reactants to the product. A proposed top converged to a saddle, which wasn't followed down.", "doubts": ["Some of these results are doubtful; see the notes after them."], "values": [{"quantity": "barrier, from the bound molecule to the highest saddle", "eV": {"r²SCAN+rVV10": 1.67, "optB88-vdW": 1.42, "rev-vdW-DF2": 1.56, "RPBE": 1.65}, "agreement": "The slab's 3 methods with dispersion span 0.25 eV, or 15% of r²SCAN+rVV10's value."}, {"quantity": "energy of the highest saddle, from the reactants apart", "eV": {"r²SCAN+rVV10": 0.58, "optB88-vdW": 0.26, "rev-vdW-DF2": 0.63, "RPBE": 1.88}, "agreement": "The slab's 3 methods with dispersion agree on the sign, and span 0.37 eV, or 64% of r²SCAN+rVV10's value. RPBE, without dispersion, has the same sign as r²SCAN+rVV10."}, {"quantity": "reaction energy with the by-product in the gas, from the reactants apart", "eV": {"r²SCAN+rVV10": -0.84, "optB88-vdW": -1.0, "rev-vdW-DF2": -0.75, "RPBE": 0.23, "r²SCAN+rVV10 on a finer k-mesh": -0.84}, "agreement": "The slab's 3 methods with dispersion agree on the sign, and span 0.25 eV, or 30% of r²SCAN+rVV10's value. RPBE, without dispersion, has the opposite sign to r²SCAN+rVV10."}], "notes": ["r²SCAN+rVV10 on a finer k-mesh gave no energy for the saddle. Its calculation crashed, or ran out of time or memory."], "states": [{"state": "the saddle", "lengths_Å": {"H155–C211": 1.1, "Hf197–O148": 3.2, "O148–H155": 4.66, "Hf197–O169": 4.27, "Hf197–C211": 3.24, "Hf197–C212": 4.08, "Hf197–C214": 4.02, "Hf197–C215": 3.12, "Hf197–C216": 2.39}, "imaginary_wavenumber_per_cm": 21, "bonded_neighbours_Å": {"O148": "Ti132 2.01, Ti142 2.02, Ti140 2.04", "H155": "C211 1.10", "O169": "Ti139 1.97, Ti129 1.97, Ti142 2.00", "Hf197": "8 C at 2.19 to 2.49", "C211": "H217 1.10, H155 1.10, C212 1.49, C216 1.51", "C212": "C214 1.37, C213 1.48, C211 1.49", "C214": "H221 1.08, C212 1.37, C215 1.43", "C215": "H222 1.08, C216 1.39, C214 1.43", "C216": "H223 1.10, C215 1.39, C211 1.51, Hf197 2.39"}, "bader_charges_e": {"O148": -1.28, "H155": 0.1, "O169": -1.25, "Hf197": 2.24, "C211": 0.0, "C212": -0.02, "C214": -0.03, "C215": -0.05, "C216": -0.33}, "work_function_eV": 2.91, "dipole_e_Å": 2.71}, {"state": "the surface after the step", "is": "a minimum", "lengths_Å": {"Hf197–O163": 2.33}, "bonded_neighbours_Å": {"O151": "Ti131 2.01, Ti139 2.04, Ti141 2.11, Hf197 2.31", "O163": "Ti142 2.01, Ti131 2.03, Ti135 2.08, Hf197 2.33", "Hf197": "C228 2.25, C224 2.28, C216 2.49, C215 2.51, C211 2.51, C214 2.52, C212 2.53, O151 2.31, O163 2.33, O169 2.46"}, "bader_charges_e": {"O151": -1.33, "O163": -1.31, "Hf197": 2.36}, "work_function_eV": 3.98, "dipole_e_Å": 1.75, "other_bonds_since_the_reactants": "O151–Hf197 and O169–Hf197 formed"}], "notes_on_the_results": {"doubts": ["Its saddle is DFT's version of a proposed path's top, and wasn't joined to the reactants and the product, so a higher one may lie on the way."]}}], "other_sorts_that_were_searched": [{"sort": "scission of one of its C–H bonds", "equation": "Hf(MeCp)₂Me₂ → C₁₄H₁₉Hf* + H*, by C–H scission", "outcome": "The potential ranked it behind those above, so DFT didn't follow it."}], "rates": {"about": "Rates are by transition-state theory, from each named method's energies on r²SCAN+rVV10's structures, with a value for each temperature. The spread is the range of the methods' logarithms. rev-vdW-DF2 and optB88-vdW are close kin, so their agreement shows little. Gases are ideal, with their translation, rigid rotation, symmetry number and spin. Calculated vibrations are r²SCAN+rVV10's harmonic ones, of the whole molecule and of the surface's light atoms that it engages. A small imaginary one counts as real, and any under 50 cm⁻¹ is raised to that. Estimated vibrations come from a rule of ours, which turns a gas's rigid motions into soft vibrations and is fitted to calculated ones, so their prefactors are only typical ones. On 919 calculated states, most of them outside that fit, it misses the free energy's thermal part by 12% on average (about 13-fold in a rate at 280 °C), and by far more with bulky ligands, so it's shifted to match a like calculated state where there is one. Every site is taken to cover 0.2 nm², to match the calculated one, to ignore its neighbours and to trap each molecule that strikes it while it's empty. Desorption follows from that by detailed balance. “At once” marks a constant over kT/h, about 10¹³ s⁻¹, where this theory fails and no spread is given. A reaction's rate is how fast an unreacted site is converted for good, if that were its only reaction. A product can fall back until its by-product leaves, or until a further step uses it up, which is assumed to take a second. Only the time that a site spends unreacted is counted, so a rate can exceed that step's. The rate includes the wait for a molecule, so it can't exceed the collisions, and methods that all reach that limit may still differ on the barrier. Tunnelling, other conformers and a weakly bound molecule's free gliding are left out, so the spread isn't the whole error. These are single steps on an ideal face, and not rates of growth.", "celsius": [150, 250, 350, 450], "gas_pressure_Pa": 10, "log10_collisions_with_a_site_per_second": [4.1, 4.1, 4.0, 4.0], "the_whole_molecule": {"vibrations": "calculated", "entropy_of_adsorption_J_per_mol_K_at_250_C_and_1_bar": -184, "desorption": {"log10_prefactor_per_second_at_250_C": 17.5, "arrhenius_activation_energy_eV_at_250_C": {"r²SCAN+rVV10": 0.96, "rev-vdW-DF2": 0.8, "optB88-vdW": 1.04}, "log10_rate_constant_per_second": {"r²SCAN+rVV10": [6.0, 8.2, 9.7, 10.7], "rev-vdW-DF2": [7.9, 9.8, 11.0, 11.8], "optB88-vdW": [5.1, 7.5, 9.1, 10.2], "spread": [2.8, 2.3, 1.9, 1.6]}}, "log10_share_of_sites_taken_if_it_did_not_react": {"r²SCAN+rVV10": [-1.8, -4.1, -5.6, -6.7], "rev-vdW-DF2": [-3.8, -5.7, -6.9, -7.8], "optB88-vdW": [-1.0, -3.4, -5.0, -6.2], "spread": [2.8, 2.3, 1.9, 1.6]}}, "reactions": [{"equation": "O–H* + Hf(MeCp)₂Me₂ → O–Hf(MeCp)₂Me* + CH₄", "vibrations": "calculated", "over_its_transition_state_from_the_bound_molecule": {"log10_prefactor_per_second_at_250_C": 12.1, "arrhenius_activation_energy_eV_at_250_C": {"r²SCAN+rVV10": 0.62, "rev-vdW-DF2": 0.58, "optB88-vdW": 0.6}, "log10_rate_constant_per_second": {"r²SCAN+rVV10": [4.8, 6.2, 7.1, 7.8], "rev-vdW-DF2": [5.2, 6.5, 7.4, 8.1], "optB88-vdW": [4.9, 6.3, 7.2, 7.9], "spread": [0.4, 0.3, 0.3, 0.3]}}, "log10_chance_that_a_colliding_molecule_reacts_before_it_leaves": {"r²SCAN+rVV10": [-1.2, -2.0, -2.5, -2.9], "rev-vdW-DF2": [-2.7, -3.2, -3.5, -3.7], "optB88-vdW": [-0.4, -1.2, -1.8, -2.3], "spread": [2.3, 2.0, 1.7, 1.4]}, "log10_rate_per_site_per_second_if_it_were_the_only_reaction": {"r²SCAN+rVV10": [2.9, 2.1, 1.5, 1.1], "rev-vdW-DF2": [1.4, 0.9, 0.5, 0.3], "optB88-vdW": [3.7, 2.9, 2.2, 1.7], "spread": [2.3, 2.0, 1.7, 1.4]}}, {"equation": "O–H* + Hf(MeCp)₂Me₂ → O–Hf(MeCp)Me₂* + MeCpH", "vibrations": "calculated and estimated", "over_its_transition_state_from_the_bound_molecule": {"log10_prefactor_per_second_at_250_C": 12.1, "log10_rate_constant_per_second": {"r²SCAN+rVV10": [-7.1, -3.4, -0.9, 0.9], "rev-vdW-DF2": [-5.7, -2.3, 0.0, 1.7], "optB88-vdW": [-4.1, -1.0, 1.1, 2.7], "spread": [3.0, 2.4, 2.0, 1.8]}}, "log10_rate_per_site_per_second_if_it_were_the_only_reaction": {"r²SCAN+rVV10": [-8.9, -7.5, -6.5, -5.8], "rev-vdW-DF2": [-9.5, -8.0, -6.9, -6.2], "optB88-vdW": [-5.1, -4.4, -3.9, -3.5], "spread": [4.4, 3.6, 3.0, 2.7]}}]}, "run_times": ["placing of the adsorbate's starts, by geometry alone: 14 s on 4 vCPUs (Intel Xeon).", "relaxations with a learned potential, and not DFT, 2 runs (231 atoms): 3 to 65 s each on one shared H100.", "anneals by molecular dynamics, and relaxations with a learned potential, and not DFT, 3 runs (217 to 231 atoms): 45 to 84 s each on one shared H100.", "search for poses with the learned potential PET-MAD-S 1.6.0 and D3 (231 atoms): 2,582 s on 16 vCPUs (AMD EPYC).", "r²SCAN+rVV10 relaxation, with the learned potential PET-MAD choosing the steps, 14 runs (196 to 231 atoms): 284 to 3,442 s each on 32 vCPUs (AMD EPYC, Intel Xeon).", "r²SCAN+rVV10 single point, with a search for lower electronic states, 14 runs (196 to 231 atoms): 1,247 to 12,851 s each on 32 vCPUs (AMD EPYC, Intel Xeon).", "r²SCAN+rVV10 relaxation of a molecule in the DFT code, with the learned potential PET-MAD choosing the steps (35 atoms): 57 s on 16 vCPUs (AMD EPYC).", "r²SCAN+rVV10 single point of a molecule in the DFT code, with a search for lower electronic states, 2 runs (35 atoms): 74 to 92 s each on 16 vCPUs (AMD EPYC, Intel Xeon).", "search for the step's paths with the learned potential PET-MAD and D3(BJ), 3 runs (231 atoms): 7,857 to 9,560 s each on 32 vCPUs (AMD EPYC, Intel Xeon).", "r²SCAN+rVV10 search for saddles and their ends in the DFT code, with the learned potential PET-MAD choosing the steps, 2 runs (231 atoms): 54,120 to 54,270 s each on 32 vCPUs (Intel Xeon).", "search for the lowest product with the learned potential PET-MAD and D3(BJ), 2 runs (231 atoms): 476 to 1,431 s each on 16 vCPUs (AMD EPYC, Intel Xeon).", "a run of the DFT code that needed more memory, 7 runs (217 to 231 atoms): 922 to 6,059 s each on 32 vCPUs (AMD EPYC, Intel Xeon).", "r²SCAN+rVV10 single point, with a search for lower electronic states, 2 runs (226 atoms): 1,433 to 2,112 s each on 60 vCPUs (AMD EPYC, Intel Xeon).", "r²SCAN+rVV10 relaxation of a molecule in the DFT code, with the learned potential PET-MAD choosing the steps, 2 runs (5 to 14 atoms): 18 to 29 s each on 8 vCPUs (AMD EPYC).", "r²SCAN+rVV10 single point of a molecule in the DFT code, with a search for lower electronic states, 4 runs (5 to 14 atoms): 20 to 144 s each on 8 vCPUs (AMD EPYC, Intel Xeon).", "r²SCAN+rVV10 search near a path's top in the DFT code, with the learned potential PET-MAD choosing the steps, 3 runs (231 atoms): 1,297 to 12,293 s each on 32 vCPUs (AMD EPYC, Intel Xeon).", "rev-vdW-DF2 single point, with a search for lower electronic states, 4 runs (196 to 231 atoms): 777 to 1,473 s each on 32 vCPUs (AMD EPYC, Intel Xeon).", "optB88-vdW single point, with a search for lower electronic states, 5 runs (196 to 231 atoms): 1,063 to 1,730 s each on 32 vCPUs (AMD EPYC, Intel Xeon).", "RPBE single point, with a search for lower electronic states, 6 runs (196 to 231 atoms): 853 to 3,384 s each on 32 vCPUs (AMD EPYC, Intel Xeon).", "a run of the DFT code that needed more memory, 6 runs (196 to 231 atoms): 869 to 1,899 s each on 60 vCPUs (AMD EPYC, Intel Xeon).", "rev-vdW-DF2 single point of a molecule in the DFT code, with a search for lower electronic states (35 atoms): 54 s on 16 vCPUs (AMD EPYC).", "optB88-vdW single point of a molecule in the DFT code, with a search for lower electronic states (35 atoms): 38 s on 16 vCPUs (AMD EPYC).", "RPBE single point of a molecule in the DFT code, with a search for lower electronic states (35 atoms): 16 s on 16 vCPUs (AMD EPYC).", "rev-vdW-DF2 single point of a molecule in the DFT code, with a search for lower electronic states, 2 runs (5 to 14 atoms): 24 to 71 s each on 8 vCPUs (Intel Xeon).", "optB88-vdW single point of a molecule in the DFT code, with a search for lower electronic states, 2 runs (5 to 14 atoms): 13 to 72 s each on 8 vCPUs (AMD EPYC, Intel Xeon).", "RPBE single point of a molecule in the DFT code, with a search for lower electronic states, 2 runs (5 to 14 atoms): 7 to 39 s each on 8 vCPUs (AMD EPYC, Intel Xeon).", "rev-vdW-DF2 single point, with a search for lower electronic states, 2 runs (217 to 226 atoms): 593 to 706 s each on 60 vCPUs (AMD EPYC).", "optB88-vdW single point, with a search for lower electronic states (226 atoms): 1,305 s on 60 vCPUs (Intel Xeon).", "r²SCAN+rVV10 force constants by finite differences in the DFT code, 24 runs (196 to 231 atoms): 1,659 to 6,616 s each on 32 vCPUs (AMD EPYC, Intel Xeon).", "r²SCAN+rVV10 force constants by finite differences in the DFT code (35 atoms): 2,489 s on 16 vCPUs (AMD EPYC).", "r²SCAN+rVV10 force constants by finite differences in the DFT code (5 atoms): 70 s on 8 vCPUs (AMD EPYC)."]}